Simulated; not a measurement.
{"material": "amorphous Zr₅₇Hf₄₃ oxynitride with 35% N", "family": "amorphous high-κ oxides", "design": {"base": "Zr", "second": "Hf", "second_percent": 43, "third": null, "third_percent": 0, "fourth": null, "fourth_percent": 0, "nitrogen": 35}, "nominal_atomic_percent": {"Hf": 15.91, "N": 22.05, "O": 40.94, "Zr": 21.09}, "method": "One cell of this glass, which learned potentials quenched from the melt and DFT then relaxed. One cell's values scatter about the glass's. Springs kept the hot anions from pairing. So fast a quench leaves more disorder than a real glass has, and the composition may really crystallise or unmix. VASP then calculated the cells in r²SCAN+rVV10 at one k-point, without spin. A cell counts as relaxed if no force is over 0.15 eV/Å. A learned potential proposes how the ions follow a strain or a field, and directions in which it slides are pinned. That can leave one cell's modulus a fifth too high. The moduli are Voigt's averages, an upper bound. Neighbours are counted within 1.32 times the cation's usual distance to its three nearest anions, and their means are over the cations. The mean bond length averages each kind of bond's median. The formation energy is from the elements' crystals and molecules, whose runs had their own cutoff and k-meshes, with no correction. The electrons' responses are plain r²SCAN's. The spectrum is of independent electrons on a finer mesh, with the empty bands raised by HSE06's shift. Tauc's line is fitted where α is 30,000 to 200,000 per cm, and no gap is given where it ends well below the cells' lowest transitions. The index is at 633 nm, from ε∞ in a finite field, with that spectrum's dispersion.", "check_against_measurements": {"summary": "Against measurements on dense films and bulk glasses of oxides and oxynitrides, this method's mean error, and its root-mean-square error in a change, were: density 1% low and 5% (45 cases); Young's modulus 18% low and 21% (29 cases); index 1% high and 3% (34 cases); dielectric constant κ 3% low and 37% (76 cases); Tauc gap 13% low and 23% (31 cases, and 1 with no value). Over amorphous materials of all sorts, they were 1% high and 2% for 50 bond lengths, and 1% high and 13% for 53 coordination numbers. No formation energy or thermal conductivity was compared.", "properties": {"density": {"bar": "met", "least_change_taken_as_resolved": "12%"}, "Young's modulus": {"bar": "missed, with an error in a change of 21% (23% among films), against a bar of 11% and 64% for predicting no change", "least_change_taken_as_resolved": "26%"}, "refractive index": {"bar": "missed, with an error in a change of 4.1% among films, against a bar of 3.5% and 19% for predicting no change", "least_change_taken_as_resolved": "7%"}, "dielectric constant κ": {"bar": "missed, with an error in a change of 37% (45% among films), against a bar of 15% and 90% for predicting no change", "least_change_taken_as_resolved": "57%"}, "Tauc gap": {"bar": "missed, with an error in a change of 23%, against a bar of 9% and 39% for predicting no change", "least_change_taken_as_resolved": "26%"}, "mean bond length": {"bar": "missed, with an error in a change of 2.7% among films, against a bar of 2% and 22% for predicting no change", "least_change_taken_as_resolved": "4%"}, "mean coordination number": {"bar": "missed, with an error in a change of 13% (15% among films), against a bar of 10% and 69% for predicting no change", "least_change_taken_as_resolved": "17%"}}}, "known_limit": "In the comparison with measurements, five of nine films with much La or Zr had a calculated κ of 1.6 to 1.8 times the measured one, though two of LaLuO₃ had a third too little. So a rise in κ that comes from adding either may not be real.", "atoms_in_the_cell": {"Hf": 16, "N": 22, "O": 41, "Zr": 21}, "density_g_per_cm3": 7.402, "youngs_modulus_gpa": 166.762, "mean_coordination": 6.081, "mean_bond_length_angstrom": 2.141, "formation_energy_ev_per_atom": -2.96, "bulk_modulus_gpa": 142.024, "shear_modulus_gpa": 63.928, "failures": [], "structure_from_the_learned_potential": {"cubic_cell_side_angstrom": 10.879, "positions_angstrom": {"Hf": [[8.682, 5.577, 7.418], [2.873, 8.164, 9.577], [10.694, 3.562, 1.365], [2.673, 10.326, 6.407], [8.42, 0.329, 10.727], [3.528, 2.465, 8.23], [4.289, 0.572, 3.931], [6.942, 2.981, 4.769], [8.669, 0.828, 3.332], [1.146, 1.564, 3.353], [7.249, 0.521, 6.664], [6.137, 7.713, 7.707], [5.303, 6.683, 1.977], [6.564, 2.599, 9.29], [9.691, 2.815, 9.015], [3.767, 5.547, 7.256]], "N": [[1.17, 9.387, 9.817], [10.544, 4.919, 7.819], [9.041, 10.276, 6.878], [6.415, 8.332, 1.232], [6.375, 0.554, 10.39], [7.333, 2.504, 2.892], [4.106, 4.648, 1.812], [0.983, 4.782, 2.453], [3.518, 6.689, 3.187], [8.05, 10.553, 1.743], [4.949, 4.03, 8.46], [8.457, 1.683, 5.377], [2.175, 6.797, 8.018], [4.456, 9.672, 2.909], [5.006, 6.865, 6.092], [2.256, 4.002, 7.85], [2.198, 8.496, 5.334], [2.291, 0.141, 4.229], [10.418, 1.046, 10.063], [9.15, 9.199, 10.119], [10.539, 10.836, 4.108], [10.205, 7.765, 7.257]], "O": [[8.476, 7.019, 3.972], [9.139, 7.61, 1.418], [6.299, 9.701, 7.282], [7.851, 4.664, 5.746], [4.663, 6.703, 8.791], [3.036, 1.592, 9.981], [3.092, 2.62, 3.413], [10.781, 5.523, 5.102], [4.471, 10.073, 5.503], [6.485, 5.794, 0.329], [2.432, 5.255, 5.569], [0.795, 10.565, 7.154], [3.545, 9.437, 8.087], [0.837, 10.144, 1.536], [4.698, 1.238, 1.923], [5.805, 1.405, 5.208], [1.183, 6.882, 10.671], [6.238, 8.696, 9.52], [6.071, 7.702, 3.69], [10.125, 1.974, 2.437], [1.588, 2.076, 1.307], [5.57, 3.278, 0.118], [3.86, 7.013, 0.313], [10.644, 8.03, 4.532], [7.855, 9.883, 4.404], [7.609, 6.648, 8.779], [5.482, 1.377, 7.979], [10.749, 2.324, 7.403], [3.022, 1.409, 6.682], [6.584, 5.308, 2.915], [10.78, 3.995, 10.31], [8.011, 3.977, 8.51], [8.078, 1.414, 8.394], [0.834, 7.549, 2.304], [5.238, 4.323, 4.953], [7.644, 7.235, 6.364], [2.711, 4.571, 10.597], [9.174, 4.765, 1.955], [4.005, 9.767, 10.622], [0.54, 2.523, 4.935], [8.247, 2.664, 10.822]], "Zr": [[3.609, 2.755, 1.177], [3.553, 4.607, 3.891], [10.332, 0.861, 6.013], [1.088, 9.379, 3.64], [4.184, 8.273, 4.524], [1.225, 5.263, 9.187], [5.232, 10.431, 9.012], [0.976, 7.068, 6.188], [5.385, 10.241, 1.18], [2.311, 6.075, 1.494], [9.024, 8.593, 5.64], [7.773, 8.638, 2.721], [7.663, 7.697, 10.581], [4.728, 5.149, 10.261], [10.357, 9.487, 8.367], [6.604, 6.097, 4.869], [0.016, 8.516, 0.521], [10.292, 6.21, 3.224], [0.789, 3.931, 6.354], [1.326, 0.462, 10.683], [7.27, 3.917, 1.497]]}}, "structure_relaxed_by_dft": {"cubic_cell_side_angstrom": 10.876, "positions_angstrom": {"Hf": [[8.674, 5.608, 7.421], [2.875, 8.146, 9.574], [10.683, 3.52, 1.348], [2.666, 10.304, 6.416], [8.438, 0.357, 10.733], [3.521, 2.479, 8.208], [4.297, 0.591, 3.935], [6.935, 3.002, 4.762], [8.648, 0.814, 3.33], [1.144, 1.543, 3.338], [7.226, 0.541, 6.668], [6.132, 7.747, 7.724], [5.293, 6.649, 1.988], [6.573, 2.621, 9.276], [9.69, 2.858, 8.99], [3.805, 5.55, 7.232]], "N": [[1.172, 9.393, 9.813], [10.522, 4.884, 7.825], [9.017, 10.262, 6.89], [6.406, 8.289, 1.243], [6.408, 0.575, 10.363], [7.324, 2.477, 2.894], [4.098, 4.649, 1.808], [0.977, 4.762, 2.441], [3.52, 6.689, 3.184], [7.983, 10.546, 1.735], [4.957, 4.046, 8.449], [8.442, 1.695, 5.371], [2.189, 6.791, 8.01], [4.581, 9.693, 2.944], [5.008, 6.908, 6.108], [2.252, 4.016, 7.813], [2.205, 8.49, 5.31], [2.304, 0.113, 4.204], [10.425, 1.092, 10.063], [9.166, 9.215, 10.151], [10.532, 10.83, 4.114], [10.178, 7.719, 7.246]], "O": [[8.461, 7.004, 3.996], [9.152, 7.612, 1.444], [6.285, 9.726, 7.309], [7.833, 4.666, 5.781], [4.655, 6.707, 8.784], [3.057, 1.597, 9.962], [3.097, 2.61, 3.404], [10.757, 5.501, 5.091], [4.465, 10.091, 5.513], [6.5, 5.771, 0.352], [2.41, 5.289, 5.568], [0.782, 10.519, 7.134], [3.544, 9.42, 8.082], [0.839, 10.155, 1.534], [4.684, 1.223, 1.908], [5.793, 1.432, 5.216], [1.197, 6.89, 10.646], [6.235, 8.713, 9.549], [6.066, 7.663, 3.687], [10.113, 1.918, 2.412], [1.586, 2.094, 1.299], [5.572, 3.277, 0.113], [3.865, 7.005, 0.318], [10.649, 8.009, 4.524], [7.844, 9.878, 4.406], [7.602, 6.664, 8.793], [5.482, 1.4, 7.977], [10.766, 2.31, 7.399], [2.998, 1.393, 6.69], [6.568, 5.239, 2.959], [10.788, 4.007, 10.312], [8.007, 4.018, 8.541], [8.092, 1.463, 8.362], [0.849, 7.54, 2.291], [5.173, 4.351, 5.015], [7.621, 7.253, 6.375], [2.737, 4.57, 10.558], [9.176, 4.741, 1.96], [4.023, 9.771, 10.639], [0.55, 2.5, 4.921], [8.259, 2.669, 10.814]], "Zr": [[3.62, 2.748, 1.164], [3.499, 4.596, 3.895], [10.312, 0.858, 6.026], [1.077, 9.364, 3.63], [4.22, 8.3, 4.523], [1.222, 5.247, 9.175], [5.207, 10.451, 9.024], [1.013, 7.046, 6.165], [5.458, 10.247, 1.178], [2.295, 6.073, 1.48], [9.023, 8.571, 5.625], [7.759, 8.615, 2.731], [7.665, 7.695, 10.594], [4.747, 5.163, 10.259], [10.333, 9.446, 8.352], [6.596, 6.093, 4.889], [0.033, 8.535, 0.518], [10.28, 6.194, 3.204], [0.76, 3.92, 6.334], [1.334, 0.481, 10.663], [7.285, 3.901, 1.495]]}}, "run_times": ["melt and quench on the learned potential PET-MAD-S 1.6 (with VASP's single points, to correct its pressure), 6 runs (100 atoms): 6,386 to 14,768 s each on 4 vCPUs (AMD EPYC).", "r²SCAN+rVV10 relaxation in VASP, 6 runs (100 atoms): 406 to 952 s each on 16 vCPUs (AMD EPYC, Intel Xeon).", "r²SCAN response to a field in VASP, 4 runs (100 atoms): 1,127 to 5,245 s each on 16 vCPUs (AMD EPYC, Intel Xeon).", "r²SCAN+rVV10 force constants in VASP, 4 runs (100 atoms): 812 to 1,045 s each on 16 vCPUs (AMD EPYC, Intel Xeon).", "r²SCAN+rVV10 elastic constants in VASP, 6 runs (100 atoms): 886 to 1,203 s each on 16 vCPUs (AMD EPYC, Intel Xeon).", "HSE06 levels in VASP, 4 runs (100 atoms): 248 to 384 s each on 16 vCPUs (AMD EPYC, Intel Xeon).", "r²SCAN optical spectrum in VASP, 4 runs (100 atoms): 690 to 1,916 s each on 16 vCPUs (AMD EPYC)."]}